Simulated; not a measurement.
{"series": "The intrinsic stacking fault on (1 1 1) in fcc Pt, by biaxial strain", "what_changes": "the biaxial strain", "about": "These values are gathered from the members' own records, and the series may have further members that aren't given here. A pair of members is compared in the methods that have both. The methods disagree on it if two put it in opposite orders, each by more than any stated margin, and it's otherwise too close to tell if one is within that margin. Signs are counted likewise. A percentage is null where the mean size is within the margin. Agreement between methods doesn't show that they're right.", "quantities": [{"quantity": "the fault's energy, in mJ/m²", "methods_and_checks": [{"for": ["−2% of biaxial strain", "+2% of biaxial strain"], "about": "r²SCAN relaxed a member in the DFT code, with plane waves and PAW, and any other functional is a single point on that structure, scaled to its own volume but for HSE06 and TASK. The strain lies in the fault's plane, and the crystal is free along the normal. Against measured intrinsic faults in eight fcc metals, three of them from compilations, the median error was 7% (11 mJ/m²) in r²SCAN, 9% in PBEsol and 21% in RPBE. Other stackings weren't checked, nor any hcp metal but Co. The effect of strain or of carriers hasn't been checked against measurements."}, {"for": ["none"], "about": "r²SCAN relaxed a member in the DFT code, with plane waves and PAW, and any other functional is a single point on that structure, scaled to its own volume but for HSE06 and TASK. Against measured intrinsic faults in eight fcc metals, three of them from compilations, the median error was 7% (11 mJ/m²) in r²SCAN, 9% in PBEsol and 21% in RPBE. Other stackings weren't checked, nor any hcp metal but Co."}], "members": [{"member": "−2% of biaxial strain", "r2SCAN": 242.0, "PBEsol": 239.0, "RPBE": 207.0, "LDA": 248.0}, {"member": "none", "r2SCAN": 336.0, "PBEsol": 322.0, "RPBE": 280.0, "LDA": 335.0}, {"member": "+2% of biaxial strain", "r2SCAN": 412.0, "PBEsol": 384.0, "RPBE": 335.0, "LDA": 401.0}], "agreement": {"margin": 2.0, "all methods": {"on_each_member's_sign": {"agree": 3, "disagree": 0}, "on_each_pair's_order": {"agree": 3, "disagree": 0}}, "PBEsol against r2SCAN": {"on_each_member's_sign": {"agree": 3, "disagree": 0}, "on_each_pair's_order": {"agree": 3, "disagree": 0}, "mean_difference": -15.0, "mean_absolute_difference_as_percent_of_the_mean_size": 4.5, "mean_absolute_difference_in_changes_between_members_as_percent_of_their_mean_size": 14.7}, "RPBE against r2SCAN": {"on_each_member's_sign": {"agree": 3, "disagree": 0}, "on_each_pair's_order": {"agree": 3, "disagree": 0}, "mean_difference": -56.0, "mean_absolute_difference_as_percent_of_the_mean_size": 17.0, "mean_absolute_difference_in_changes_between_members_as_percent_of_their_mean_size": 24.7}, "LDA against r2SCAN": {"on_each_member's_sign": {"agree": 3, "disagree": 0}, "on_each_pair's_order": {"agree": 3, "disagree": 0}, "mean_difference": -2.0, "mean_absolute_difference_as_percent_of_the_mean_size": 1.8, "mean_absolute_difference_in_changes_between_members_as_percent_of_their_mean_size": 10.0}}}]}